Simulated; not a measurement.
{"formula": "TeSeO4", "space_group": "Cc", "property": "doping limits", "method": {"name": "r²SCAN supercells of the charged native defects, at one k-point, corrected for their size, and set against HSE06's band edges", "program": "VASP 6.6.1, with our DFT code for the band edges and the permittivity, and pydefect 0.10.1 for the correction", "known_error": "Where two crystals' limits differed by 0.75 eV or more, the one with the lower value had reached the higher measured carrier density in 26 of 26 p-type pairs, mostly against three oxides, and 36 of 47 n-type ones, and in wide gaps the limits can be too hopeful by 0.7 eV or more."}, "notes": ["A limit is the Fermi level at which the first of these native defects costs nothing, and says nothing of whether a dopant dissolves or is shallow.", "The remaining notes are on the crystal's structure and ground state.", "The gap in r²SCAN is typically 20 to 30% too narrow, by our tests.", "With spin–orbit coupling a gap in r²SCAN is usually too narrow, so it needn't be nearer the real one than the gap without."], "structure": {"cell": {"a": 8.078, "b": 12.558, "c": 4.462, "beta": 123.4}, "sites": [["Te", "4a", 0, 0.1107, 0], ["Se", "4a", 0.0014, 0.3777, 0.2583], ["O", "4a", 0.1881, 0.3902, 0.1809], ["O", "4a", 0.3146, 0.1068, 0.3123], ["O", "4a", 0.498, 0.4528, 0.885], ["O", "4a", 0.4988, 0.2544, 0.8238]], "relaxed_in": "r²SCAN", "starting_structure": "a measured one from the Crystallography Open Database"}, "values": {"host_band_gap_eV": 4.19, "p_type_limit_above_valence_band_eV": null, "n_type_limit_below_conduction_band_eV": null, "growth_for_these_limits": "the best for each doping"}, "ground_state": {"method": "r²SCAN", "program": "our DFT code", "energy_above_hull_meV_per_atom": 0, "magnetic_order": "none"}, "notes_on_the_results": {"notes": ["The limits are from vacancies of Te, Se and O; interstitial Te, Se and O; the antisites O on Te, O on Se, Te on O, Te on Se, Se on O and Se on Te. Of the sites of O, only three were calculated. Net charges are in brackets, with any spin. With its electrons paired, each is taken at its usual charges, or, if it has none, at growing charges of both signs, up to one that is too great for it, and beyond 4 only as far as its ions' full charges lead. Unpaired electrons are tried where one of those states has a level for them. A listed state needn't be the defect's stable one anywhere in the gap, and at a high charge may include carriers that the host traps beside it. The supercell has 60 atoms, and its images lie 9.8 Å apart. There, at one mean-value k-point, away from Γ, VASP relaxed 146 defect structures with PBEsol, and then, with r²SCAN, each defect's best at each charge that it held. A relaxation stops, often at its first step in the second functional, once it is predicted to gain under 4 meV more in the first or 8 meV in the second, and that gain is counted. One that runs out of steps may have up to 50 meV left. The size correction (after Kumagai and Oba) uses a static permittivity taken as 7 to 165 by axis. In our DFT code's perturbation theory with r²SCAN a polar vibration is too near zero in frequency to fix the permittivity, and that vibration is taken as real and very soft.", "Aligned by the mean electrostatic potential, HSE06's valence-band top lies 0.49 eV below r²SCAN's, and its conduction-band bottom 0.32 eV above r²SCAN's, whose gap is 3.39 eV with the supercell's settings. These values leave out spin–orbit coupling, which narrows the ground state's gap by 0.13 eV. HSE06 can make a gap this wide too narrow, and both limits too hopeful. In our tests the limits were up to 0.7 eV too hopeful in main-group oxides and nitrides, and the gaps fell shortest in salts, while those of titanates and a tantalate were about right. The chemical potentials are bounded by the crystal's competing phases, calculated in our DFT code with r²SCAN at 0 K, and by O₂ at 1000 K and 1 bar, with free energies from CODATA and the NIST-JANAF tables. Any lower form of its own formula is ignored.", "p-type limit: not settled, since the whole cell rearranged around one form of interstitial Te (6+), one form of interstitial Se (6+), one form of Te on O (6+), Te on O (5+), Se on O (6+) and Se on O (5+), which might pin first. The structures that did settle put it at 1.07 eV or more, counted from the valence-band top into the gap. With the Fermi level at that value, the O vacancy (2+) costs nothing. This is with chemical potentials, counted from the elements at 0 K, of −1.00 eV for Te, 0.00 eV for Se and −1.10 eV for O, in equilibrium with O₂ gas at 1000 K and 1 bar and elemental Se.", "In that growth, with the Fermi level at the valence-band top, the formation energies, in the order in which the donors would pin it, are −2.14 eV for the O vacancy (2+), −3.45 eV for interstitial Se (4+), −3.13 eV for interstitial Te (4+), −2.97 eV for Se on O (4+), −4.40 eV for Te on O (6+), −2.89 eV for Te on O (4+), −4.27 eV for interstitial Te (6+), −0.58 eV for the O vacancy (+, spin 1/2), −1.71 eV for interstitial Se (3+, spin 1/2), −2.88 eV for interstitial Se (6+), −1.34 eV for Se on O (3+, spin 1/2), −1.17 eV for interstitial Te (3+, spin 1/2), −1.10 eV for Te on O (3+, spin 1/2), −0.71 eV for Se on Te (2+), −0.64 eV for Se on O (2+), 0.16 eV for Te on O (2+), 1.33 eV for Se on O (+, spin 1/2), 1.93 eV for Te on O (+, spin 1/2), 4.01 eV for O on Se (2+), 6.82 eV for O on Te (2+) and 4.66 eV for O on Se (+, spin 1/2). Where a defect costs more at a greater charge, by these energies it never takes that charge with the Fermi level in the gap. For a lower form of O on Te (2+) and O on Se (4+) there is only a rough estimate from PBEsol, by which each would pin the Fermi level later. Around the O vacancy (2+), one O atom nearby moves 1.0 Å towards the site, and then has 2 Se at 1.84 to 1.88 Å, while 3 other O atoms move 0.5 to 0.9 Å.", "n-type limit: not settled, since the whole cell rearranged around O on Se (6−) and O on Se (5−), which might pin first. The structures that did settle put it at 1.74 eV or more, counted from the conduction-band bottom into the gap. With the Fermi level at that value, the Se vacancy (4−) costs nothing. This is in the same growth.", "In that growth, with the Fermi level at the conduction-band bottom, the formation energies, in the order in which the acceptors would pin it, are −6.98 eV for the Se vacancy (4−), −3.24 eV for interstitial O (2−), −6.24 eV for the Te vacancy (4−), −1.55 eV for Se on O (2−), −0.18 eV for interstitial O (−, spin 1/2), 0.18 eV for Te on O (2−), 0.18 eV for Se on O (−, spin 1/2), 0.63 eV for O on Se (2−), 1.14 eV for O on Te (2−), 2.01 eV for Te on O (−, spin 1/2) and 3.01 eV for O on Se (−, spin 1/2). For O on Te (4−), O on Te (6−), O on Te (3−), O on Se (4−), Te on O (4−) and Se on O (4−) there is only a rough estimate from PBEsol, by which each would pin the Fermi level later. Around the Se vacancy (4−), one Te atom nearby moves 1.9 Å towards the site, and then has 3 O at 1.80 to 2.03 Å.", "Interstitial Te (5+), interstitial Se (5+), O on Te (4+), O on Te (+), Te on Se (2+), Te on Se (+) and Se on Te (+) are left out, since each doesn't hold that charge here, and takes electrons from the valence band or from distant atoms. Whether a defect holds a charge was tested only in PBEsol or r²SCAN, so a state that is left out might be held with the Fermi level between r²SCAN's band edge and HSE06's.", "The remaining notes are on the crystal's structure and ground state.", "The crystal's structure is within 0.1 Å of space group Ima2.", "The crystal's relaxation began in space group P1 with 12 atoms in the primitive cell, and ended within 0.03 Å of the higher symmetry of space group Cc."]}, "run_times": {"this_property": ["Our DFT code, r²SCAN single point (12 atoms, 45 k-points): 9 s on 4 vCPUs (AMD EPYC).", "Our DFT code, r²SCAN single point (12 atoms, 210 k-points): 10 s on 16 vCPUs (AMD EPYC).", "Our DFT code, HSE06 single point with band energies (12 atoms, 45 k-points, bands at 6 k-points): 77 s on 16 vCPUs (AMD EPYC).", "Our DFT code, r²SCAN single point with band energies (12 atoms, 112 k-points, bands at 4 k-points): 23 s on 4 vCPUs (AMD EPYC).", "Our DFT code, r²SCAN DFPT Γ-point phonons, permittivity and Born charges with their ground state (12 atoms, 45 k-points, 256-point k-mesh for the density and further k-points of its own for the field's response): 62 s on 16 vCPUs (AMD EPYC).", "Our DFT code, r²SCAN DFPT Γ-point phonons with their ground state (12 atoms, 200 k-points): 77 s on 16 vCPUs (AMD EPYC).", "pydefect, finite-size charge corrections, 179 runs: 2 to 4 s each on 4 vCPUs, summing to 8.7 min.", "Our DFT code, r²SCAN DFPT permittivity and Born charges with their ground state (12 atoms, 45 k-points, 256-point k-mesh for the density and further k-points of its own for the field's response): 44 s on 16 vCPUs (AMD EPYC).", "Our DFT code, RPA@r²SCAN dielectric matrix at one q-point with its ground state (12 atoms, 4 k-points, 788 empty bands, 150 eV screening cutoff): 26 s on 16 vCPUs (AMD EPYC).", "Our DFT code, DD-RSH-CAM single point (12 atoms, 45 k-points): 81 s on 16 vCPUs (AMD EPYC).", "Our DFT code, DD-RSH-CAM's screened stand-in single point with band energies (12 atoms, 45 k-points, bands at 6 k-points): 1.7 min on 16 vCPUs (AMD EPYC).", "Its runs, timed or not, include those on the perfect crystal, and any on an element, but not those behind its hull of competing phases."]}}